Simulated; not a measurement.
{"formula": "RbHgF3", "space_group": "Pm-3m", "property": "barrier to an ion's migration", "of": {"ion": "Rb", "charge": 1, "mechanism": "vacancy", "path": "the easiest"}, "method": {"name": "HSE06 in a supercell, on paths from nudged elastic bands in the learned potential PET-MAD", "program": "The DFT code, with UPET 0.3.1 and ASE 3.30 for the paths", "known_error": "In our tests on 21 barriers of charged defects in insulators, nearly all of them vacancies, HSE06 missed the measured one by 0.16 eV on average and was too low in 17, where r²SCAN missed by 0.13 eV."}, "notes": ["The barrier is the least energy, above the lowest form of one isolated vacancy, at which the hops that were found join into an endless path. The energy to make the vacancy, its binding to other defects, and zero-point motion are left out.", "The supercell has 80 atoms and repeats every 12.8 Å, with the crystal's lattice held. The vacancy is made by removing Rb⁺, against a uniform background charge, so no polaron goes with it. The lattice is r²SCAN's, and HSE06's own could give another barrier. The potential has no notion of charge, so its own energies may be those of another charge.", "The potential's own figures and the size corrections come from structures that the learned potential PET-MAD relaxed and DFT didn't. The potential was trained on r²SCAN, and has no notion of charge.", "Each energy has its own size correction, for the strain between the defect and its periodic copies, which the potential finds in a cell of 320 atoms.", "HSE06 samples the supercell's whole zone with one special k-point.", "The search follows a limited number of forms and hops, and can miss a lower path.", "Fixed settings of the search for hops, unless a run says otherwise: BFGS relaxes the defect's forms to 0.015 eV/Å or for 150 steps, whichever comes first. Each hop is first relaxed halfway along, in up to 5 of the roomiest ways past the atoms in between. Only hops that may bear on a barrier, and a few more, get a band, by one of those ways. Another way gets one only if its middle lies below that band's top, so a lower way can be missed. A band starts with 5 to 9 images between its ends, and has springs of 1 eV/Å² and the improved tangent. FIRE moves it to 0.3 eV/Å or for 25 steps, and then, with its top image climbing and looser limits for the others, to 0.04 eV/Å or for 80 steps. A band that passes a resting place is split there. A top image that hasn't settled is then moved on its own, by BFGS. A hop is given up if its ends relax to other places, if over 0.12 eV/Å is left on its top image, or if an atom jumps over 2.2 Å between images. In a larger cell BFGS relaxes each form and saddle to 0.01 eV/Å or for 110 steps, with a saddle kept from moving along its unstable mode, or along its band if none is found. It counts as lost there if its fastest atom's distance to one of its 4 nearest neighbours changes by over 0.3 Å. Any band still running 120 minutes into the search is stopped, and so is any relaxation at 180 minutes.", "Fixed settings of the denser bands in PET-MAD: up to 12 hops that still have no saddle, and may decide the easiest path or the barrier that was asked for, get such bands from two starts, and keep the lower. Those have 7 to 35 images between their ends, whatever number the run has set, and springs of 5 eV/Å². FIRE moves them whole for up to 250 steps, and only then do their top images climb, by BFGS. They are given up 220 minutes into the search, and in this potential the search's other two limits on time are 180 minutes longer than usual.", "Fixed settings of DFT's correction of a hop: it takes up to 10 quasi-Newton steps, which start from the potential's force constants and move no atom over 0.2 Å. They end once the next is predicted to change the energy by under 0.02 eV, or 0.06 after the last that is allowed, and that change is added. A saddle whose first forces reach 0.15 eV/Å (rms) is also tested by a step off it, if any step is left. HSE06 takes its own such steps after the semilocal functional's, from that one's geometry and force constants wherever it has settled the cell.", "The values leave out spin–orbit coupling.", "The remaining notes are on the crystal's structure and ground state.", "A real form can lie above another if it is made at high pressure or temperature. DFT can also misrank two forms, as r²SCAN puts rutile above anatase, and hcp Co above bcc.", "The gap of a halide in r²SCAN is typically 25 to 35% too narrow, by our tests.", "With spin–orbit coupling a gap in r²SCAN is usually too narrow, so it needn't be nearer the real one than the gap without."], "caution": "Some of these results are doubtful; see the notes after them.", "values": {"barrier_eV": 0.95, "path_crosses_the_crystal": "in all three directions", "hops_calculated_in_DFT": [{"between": "two Rb sites", "length_Å": 4.54, "direction": "along ⟨100⟩", "saddle_above_the_lowest_form_eV": 0.95}], "neighbours_of_the_moving_ion": {"at_the_limiting_saddle": "4 F at 2.61 to 2.66 Å and 4 Hg at 3.34 Å", "nearest_other_atom_there": "F at 3.78 Å", "nearest_F_there_had_they_not_moved": "2.27 Å", "nearest_F_when_it_is_on_its_lattice_site": "12 at 3.21 Å"}, "size_correction_in_the_barrier_eV": -0.06, "by_the_learned_potential_alone": {"barrier_eV": 0.96, "energies_along_the_limiting_hop_without_size_correction_eV": [0.0, 0.1, 0.27, 0.56, 0.87, 1.01, 0.83, 0.51, 0.25, 0.1, 0.01], "limiting_hop_bows_by_Å": 0.1}}, "structure": {"cell": {"a": 4.539}, "sites": [["Rb", "1a", 0, 0, 0], ["Hg", "1b", 0.5, 0.5, 0.5], ["F", "3c", 0, 0.5, 0.5]], "relaxed_in": "r²SCAN", "starting_structure": "a measured one from the Crystallography Open Database"}, "ground_state": {"method": "r²SCAN", "program": "dft", "energy_above_hull_meV_per_atom": 11, "magnetic_order": "none"}, "notes_on_the_results": {"notes": ["In PET-MAD the perfect supercell is slightly unstable: relaxed from small random shifts, its atoms end up to 0.37 Å from their sites, and its energy falls by 7.1 meV per atom, or 0.57 eV in all. The hops are those of the distorted supercell, with one of each kind standing for the rest.", "For comparison, r²SCAN by the DFT code puts the limiting saddle 0.90 eV above the same form of the vacancy, with the same correction for the cell's size, where HSE06 has 0.95.", "On the vacancy as r²SCAN had relaxed it, HSE06 found forces of 0.03 eV/Å (rms), and took 1 step, which moved atoms by up to 0.08 Å. On the saddle as r²SCAN had relaxed it, HSE06 found forces of 0.04 eV/Å (rms), and took 1 step, which moved atoms by up to 0.07 Å.", "Of 2 candidate hops, the potential has a finished band for 1. Those with no finished band include one of 6.42 Å along ⟨110⟩, whose roughly relaxed middle lies at 1.71 eV.", "In the supercell the potential has 1.01 eV for the saddle that limits its own easiest path, and on the same structures, with no atom moved, a second potential, PET-OMat, has 1.01 eV.", "The remaining notes are on the crystal's structure and ground state.", "The crystal lies 11 meV per atom above another structure of this formula, one built by analogy with a form of KCdF₃, in space group Pnma."]}, "run_times": {"this_property": ["HSE06 single point, 5 runs: from 5 s (5 atoms, 54 k-points) to 69 s (79 atoms, 1 k-point, charged cell) on 16 vCPUs (AMD EPYC), summing to 4.5 min.", "The learned potential PET-MAD, relaxations and nudged elastic bands for a vacancy's hops, then single points of the smaller cell in PET-OMat (79 atoms, at least 1 path, minima and saddles relaxed again with 319 atoms): 3.4 min on 16 vCPUs (AMD EPYC).", "The learned potential PET-MAD, finite-difference Hessian to precondition DFT's steps, 2 runs (79 atoms): 1.8 to 1.9 min each on 4 vCPUs (AMD EPYC).", "r²SCAN single point, 4 runs (79 atoms, 1 k-point, charged cell): 32 to 35 s each on 4 vCPUs (AMD EPYC), summing to 2.2 min.", "Together these used 2.5 vCPU-hours."]}}